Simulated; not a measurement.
{"formula": "Ba6AgAu3", "space_group": "P2_1/m", "property": "orbital make-up of the electronic states", "method": {"name": "r²SCAN, with Löwdin's projections of the states", "program": "our DFT code", "known_error": "In our tests on 61 crystals, our DFT code and VASP agreed within 0.05 eV on a centre and 1 point on a share nine times in ten, but another choice of orbitals often changes a share by 10 to 60% of itself, and typically moves a centre by 0.1 eV, or by 0.3 for an early metal's d and 0.7 for a metal's p."}, "notes": ["Our DFT code projects the states on free atoms' orbitals, made orthogonal by Löwdin's method, and our own script averages over energy, so counts and shares are approximate.", "A shell's centre is the mean energy of the middle 80% of its filled states, over all its element's atoms, and its marks are the means around their 10% and 90% points. Its count includes its share of the bonds, so a formally empty shell has one too.", "Energies are from the Fermi level, and states are counted down to −12 eV, or −17 for Ba 5p. A shell may have gaps between its marks, so its centre is a mean and needn't be a level. Weight in a distant band can pull a mark far out, and the centre too.", "Densities of states are of both spins, and are converged to about 5%, except beside narrow peaks and in dips. Those at the Fermi level are averaged over about 0.1 eV, so beside a steep edge they take in its tail.", "The rest of the states lies in shells that aren't named, such as most elements' outer s, or in no orbital, as between the atoms. Most metals' empty p shells aren't projected on, so their neighbours' counts and shares take in part of that weight.", "The empty d shell of Ba is projected on for the shares, and not for the counts.", "The d shell of Ba is wide enough to take in part of the neighbours' states, so its weight at the Fermi level can be too high.", "These states are calculated without spin–orbit coupling, which would split Au 5d and Ba 5p."], "structure": {"cell": {"a": 13.596, "b": 4.773, "c": 13.834, "beta": 109.12}, "sites": [["Ba", "2e", 0.0359, 0.25, 0.3926], ["Ba", "2e", 0.1038, 0.25, 0.9393], ["Ba", "2e", 0.3843, 0.25, 0.5417], ["Ba", "2e", 0.5731, 0.25, 0.9041], ["Ba", "2e", 0.7077, 0.25, 0.2434], ["Ba", "2e", 0.7669, 0.25, 0.7303], ["Ag", "2e", 0.4475, 0.25, 0.3011], ["Au", "2e", 0.0639, 0.25, 0.1664], ["Au", "2e", 0.3415, 0.25, 0.9242], ["Au", "2e", 0.8033, 0.25, 0.4985]], "relaxed_in": "r²SCAN", "starting_structure": "a calculated one from the Alexandria database"}, "values": {"filled_shells": {"Ba 5p": {"electrons_per_atom": 6.0, "centre_eV": -14.53, "lower_mark_eV": -14.8, "upper_mark_eV": -14.4}, "Ag 4d": {"electrons_per_atom": 9.9, "centre_eV": -4.8, "lower_mark_eV": -4.9, "upper_mark_eV": -4.7}, "Au 5d": {"electrons_per_atom": 9.8, "centre_eV": -4.82, "lower_mark_eV": -5.0, "upper_mark_eV": -4.7}}, "states_at_the_fermi_level_per_eV_per_atom": 0.64, "mean_states_per_eV_per_atom_in_ranges_from_the_fermi_level": {"−1.5 to 0 eV": 0.53, "−0.3 to 0 eV": 0.65, "0 to 0.3 eV": 0.76, "0 to 1.5 eV": 1.4}, "shares_at_the_fermi_level_percent": {"Ba 5d": 66, "Au 5d": 1, "the rest": 33}, "states_at_the_fermi_level_per_eV_per_atom_of_its_element": {"Ba 5d": 0.7, "Ag 4d": 0.018, "Au 5d": 0.021}}, "ground_state": {"method": "r²SCAN", "program": "our DFT code", "energy_above_hull_meV_per_atom": 24, "magnetic_order": "none"}, "notes_on_the_results": {"notes": ["Within 1.5 eV of the Fermi level the density of states, per eV and atom and averaged over about 0.1 eV, is highest (1.90) at +0.95 eV. Unaveraged, it is under 0.002, as in a gap or a very light band, from about −2.42 to −1.42 eV."]}, "run_times": {"this_property": ["Our DFT code, r²SCAN single point with density of states, 2 runs (20 atoms, 72 k-points, 350-point k-mesh for the density of states): 3.2 to 3.3 min each on 16 vCPUs (Intel Xeon).", "Of these, the runs added for the analysis of the shells (methods run: r²SCAN) used 53 vCPU-minutes.", "Of these, the runs added for the analysis of the Fermi level (methods run: r²SCAN) used 52 vCPU-minutes.", "A calculation may also rest on runs that weren't added for it."]}}